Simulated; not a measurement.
{"formula": "LiPaCS", "space_group": "R-3m", "property": "relaxed structure and formation energy", "method": {"name": "r²SCAN", "program": "dft", "known_error": "On compounds of Pa to Cm in our tests, with or without rVV10, it missed over 50 measured formation enthalpies by 0.07 to 0.08 eV per atom and 147 volumes by 2.2% on average. Its competing phases and elements may have used any of our builds. Put on one zero, their energies agreed within 0.13 meV per atom in nine of ten, but about one magnetic run in fifty ended in another state."}, "notes": ["A learned potential took the relaxation's first steps, and DFT finished it. No distortion of lower symmetry was looked for, except any that an order of spins or orbitals brings, so the crystal may be unstable against one.", "The values with spin–orbit coupling rest on a further run, with no atom moved. All the others leave it out. With Pa to Cm we haven't tested the coupling's effect on the formation energy against measurement, and it can differ much between functionals and between programs.", "The hull is built from a list of measured and predicted phases of these elements, in the same method. Most of those were relaxed by a learned potential and then loosely by DFT, which in a few left the potential's cell as it was.", "In our tests the cohesive energies of Th to Cm missed by up to 1 eV per atom.", "Our list of phases has no other structure of this formula, so none was compared.", "Few compounds of Pa have been made, so a missing competing phase is likelier than usual.", "Protactinium has no stable isotope, so this crystal is radioactive."], "caution": "Some of these results are doubtful; see the notes after them.", "values": {"formation_energy_eV_per_atom": -1.223, "energy_above_hull_meV_per_atom": 4, "cohesive_energy_eV_per_atom": 5.85, "band_gap_eV": 0.62, "gap_is_direct": false, "least_direct_gap_eV": 0.9, "density_g_per_cm3": 6.95, "volume_Å3_per_atom": 16.84, "magnetic_order": "none", "formation_energy_with_spin_orbit_eV_per_atom": -1.238, "band_gap_with_spin_orbit_eV": 0.58, "least_direct_gap_with_spin_orbit_eV": 0.86, "dimensions_of_bonding": 3, "is_polar": false, "nearest_neighbours_Å": {"Pa–C": 2.33, "Li–S": 2.4}, "neighbours": {"Li": "4 S (3 at 2.40 and 1 at 2.50 Å) [LiS₄ tetrahedron]", "Pa": "4 C (1 at 2.33 and 3 at 2.34 Å) and 3 S at 2.99 Å", "C": "4 Pa (1 at 2.33 and 3 at 2.34 Å)", "S": "4 Li (3 at 2.40 and 1 at 2.50 Å) and 3 Pa at 2.99 Å"}, "shortest_distances_of_other_pairs_Å": {"Li–Li": 2.87, "Li–Pa": 3.53, "Pa–Pa": 3.66}, "lowest_mixture_of_other_formulas": [{"formula": "Pa2C2S", "space_group": "C2/c", "share_of_atoms": 0.625, "formation_energy_eV_per_atom": -1.058, "structure_is_by_analogy": true}, {"formula": "Li2S", "space_group": "Fm-3m", "share_of_atoms": 0.375, "formation_energy_eV_per_atom": -1.511, "structure_is_from": "the Materials Project"}], "energy_above_that_mixture_meV_per_atom": 4}, "structure": {"cell": {"a": 3.943, "c": 30.021}, "sites": [["Li", "6c", 0, 0, 0.1957], ["Pa", "6c", 0, 0, 0.381], ["C", "6c", 0, 0, 0.3035], ["S", "6c", 0, 0, 0.1124]], "relaxed_in": "r²SCAN", "before_relaxation": {"source": "a calculated one from the Alexandria database", "space_group": "R-3m", "cell": {"a": 3.954, "c": 29.958}, "sites": [["Li", "6c", 0, 0, 0.1961], ["Pa", "6c", 0, 0, 0.3811], ["C", "6c", 0, 0, 0.3034], ["S", "6c", 0, 0, 0.1121]]}}, "notes_on_the_results": {"notes": ["With a gap as narrow as this crystal's, r²SCAN can put the wrong valley lowest, as it does in Ge.", "Through its 4 S, Li shares edges with 3 Li and 3 Pa, and corners with 6 Li (Li–S–Li 111°) and 6 Pa. Through its 4 C and 3 S, Pa shares edges with 3 Li and 9 Pa, and corners with 6 Li.", "The formation energy is relative to bcc Li, tetragonal Pa, graphite and orthorhombic S₈.", "No moments survive from a start with parallel spins.", "The band gap is indirect, from a point near k = (0.33, 0.33, 0) to Γ. The least direct gap lies at a point near k = (0.33, 0.33, 0). Here k is in the reciprocal axes of the conventional cell.", "At its size, the gap in r²SCAN is typically 20 to 40% too narrow, by our tests, and can be under half the real one."]}, "run_times": {"relaxation_and_ground_state": ["The learned potential PET-MAD, first guess at the structure, which DFT may not use (8 atoms): 13 s on 4 vCPUs (AMD EPYC).", "r²SCAN single point, 3 runs (8 atoms): from 8 s (100 k-points) to 14 s (392 k-points) on 4 vCPUs (Intel Xeon), summing to 33 s.", "r²SCAN relaxation (8 atoms, 169 k-points, 8 steps): 18 s on 4 vCPUs (Intel Xeon).", "r²SCAN single point with band energies, 2 runs (8 atoms, 169 k-points): 8 s (bands at 25 k-points) and 16 s (bands at 105 k-points) on 4 vCPUs (Intel Xeon).", "r²SCAN+SOC single point with band energies (8 atoms, 100 k-points, bands at 12 k-points): 19 s on 4 vCPUs (Intel Xeon).", "Together these used 7.1 vCPU-minutes."]}}